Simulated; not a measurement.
{"formula": "NbNi2Rh6", "space_group": "C2/m", "property": "plasma frequency and Fermi velocity", "method": {"name": "r²SCAN", "program": "The DFT code and BoltzTraP2 26.3.1", "known_error": "In our tests on 28 metals, its plasma frequencies missed the measured ones by 13% in the median and were mostly too high, most of all in the magnets Fe and FeSn, at 1.7 and 2.6 times the measured."}, "notes": ["BoltzTraP2 interpolated the bands from 3989 irreducible k-points. The sums over the Fermi surface are at 300 K, without spin–orbit coupling. The plasma frequency is Drude's, unscreened. All electrons are taken to have one mean free path λ, which isn't calculated. Correlations that make electrons heavier are left out.", "These are the figures of the magnetic order that is given, and can change much with that order.", "The remaining notes are on the crystal's structure and ground state.", "r²SCAN can give a metal moments that are too large, or that the real one lacks, and can choose the wrong order."], "caution": "The crystal's structure or ground state is in some doubt; see the notes after the results.", "values": {"plasma_frequency_eV": 3.78, "rms_fermi_velocity_1e5_m_per_s": 2.56, "resistivity_times_mean_free_path_1e-16_ohm_m2": 9.72, "lowest_plasma_frequency_eV": 3.52, "highest_plasma_frequency_eV": 4.11, "resistivity_times_mean_free_path_along_best_axis_1e-16_ohm_m2": 8.22, "resistivity_times_mean_free_path_along_worst_axis_1e-16_ohm_m2": 11.3, "spin_polarisation_of_current_percent": -4}, "structure": {"cell": {"a": 8.391, "b": 3.79, "c": 7.985, "beta": 107.18}, "sites": [["Nb", "2a", 0, 0, 0], ["Ni", "4i", 0.327, 0, 0.774], ["Rh", "4i", 0.006, 0, 0.33], ["Rh", "4i", 0.3358, 0, 0.1153], ["Rh", "4i", 0.3348, 0, 0.4475]], "relaxed_in": "r²SCAN", "starting_structure": "a calculated one from the Alexandria database"}, "ground_state": {"method": "r²SCAN", "program": "dft", "energy_above_hull_meV_per_atom": 75, "magnetic_order": "ferromagnetic", "kind_of_order_is_decided_in_this_method": false}, "notes_on_the_results": {"notes": ["The plasma frequency is 4.11 eV along b, 3.68 at 14° from [10−1] and 3.52 at 17° from [101], with a root mean square of 3.78.", "The resistivity times λ is 8.22 × 10⁻¹⁶ Ω m² along b, 10.2 at 8° from [10−1] and 11.3 at 11° from [101], with a harmonic mean of 9.72.", "The mean plasma frequency is 2.62 eV for the majority spin and 2.72 eV for the minority spin, which add in squares. In these sums the two spins have 0.49 and 0.63 states per eV and atom, with root-mean-square velocities of 2.69 and 2.47 × 10⁵ m/s. With one relaxation time, the current's spin polarisation is 4%, in favour of the minority spin.", "The remaining notes are on the crystal's structure and ground state.", "The magnetic order is undecided, since the lowest states are too close to rank with confidence."]}, "run_times": {"this_property": ["r²SCAN single point with band energies, 17 runs (9 atoms, 784 k-points, spin-polarised): from 25 s (bands at 164 k-points) to 59 s (bands at 499 k-points) on 16 vCPUs (AMD EPYC), summing to 10 min.", "BoltzTraP2, band interpolation and Boltzmann transport, 3 runs (9 atoms): from 6 s (18 bands, 164 irreducible k-points) to 12 s (19 bands, 1,214 irreducible k-points) on 4 vCPUs (AMD EPYC), summing to 26 s.", "BoltzTraP2, band interpolation and Boltzmann transport (9 atoms, 19 bands, 3,989 irreducible k-points): 45 s on 32 vCPUs (Intel Xeon).", "Together these used 3.2 vCPU-hours."]}}